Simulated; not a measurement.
{"formula": "C12H22Se2Si2", "space_group": "P-1", "property": "spin–orbit splittings at the band edges", "method": {"name": "r²SCAN with spin–orbit coupling", "program": "dft", "known_error": "In our tests on 11 semiconductors with no atom heavier than tellurium, r²SCAN's split-off energies were typically 5% under the measured ones (in Carrier and Wei, arXiv:cond-mat/0403409), while its gaps are usually too narrow, and its spin splittings have had only one test against measurement (Sakano et al., arXiv:1205.3005)."}, "notes": ["The bands, and so the gap, were made self-consistent with spin–orbit coupling, with no atom moved.", "The crystal has an inversion, which with time reversal keeps every level twofold, so no band's spins are split.", "Coordinates of k are in the reciprocal axes of the conventional cell.", "The remaining notes are on the crystal's structure and ground state.", "In a crystal of molecules, the gap in r²SCAN+rVV10 was typically 35 to 45% narrower than by G₀W₀ in our tests."], "structure": {"cell": {"a": 5.998, "b": 7.051, "c": 10.027, "alpha": 71.2, "beta": 89.48, "gamma": 87.28}, "sites": [["Si", "2i", 0.1323, 0.1717, 0.2158], ["C", "2i", 0.0965, 0.491, 0.3746], ["C", "2i", 0.1218, 0.4316, 0.6254], ["C", "2i", 0.1782, 0.8292, 0.7842], ["C", "2i", 0.2173, 0.4221, 0.5006], ["C", "2i", 0.2468, 0.125, 0.0554], ["C", "2i", 0.2521, -0.0077, 0.3821], ["H", "2i", 0.2312, 0.98, 0.7731], ["H", "2i", 0.1626, 0.2273, 0.9617], ["H", "2i", 0.2186, 0.3798, 0.7223], ["H", "2i", 0.2453, 0.7264, 0.8835], ["H", "2i", 0.2517, 0.7836, 0.6986], ["H", "2i", 0.2019, 0.0383, 0.4725], ["H", "2i", 0.1925, 0.8421, 0.3993], ["H", "2i", 0.2155, -0.0288, 0.0602], ["H", "2i", 0.3871, 0.3618, 0.5011], ["H", "2i", 0.4262, 0.1441, 0.0448], ["H", "2i", 0.4341, -0.0152, 0.3787], ["Se", "2i", 0.2368, 0.4901, 0.2009]], "relaxed_in": "r²SCAN+rVV10", "starting_structure": "a measured one from the Crystallography Open Database"}, "values": {"r²SCAN_gap_without_the_coupling_eV": 3.69, "r²SCAN_gap_with_the_coupling_eV": 3.69, "valence_top_at": "Γ", "conduction_bottom_at": "near k = (0.46, 0.38, −0.29)", "valence_spin_splitting_meV": 0, "valence_spin_splitting_coefficient_α_eV_Å": 0, "conduction_spin_splitting_meV": 0, "conduction_spin_splitting_coefficient_α_eV_Å": 0}, "ground_state": {"method": "r²SCAN+rVV10", "program": "dft", "energy_above_hull_meV_per_atom": 96, "magnetic_order": "none"}, "notes_on_the_results": {"notes": ["Without the coupling, neither edge is a threefold level that lies clear of the other bands, so no split-off energy is given.", "The remaining notes are on the crystal's structure and ground state.", "Its volume ends 6% smaller than in the measured structure from which it began. The calculation leaves out thermal and zero-point expansion."]}, "run_times": {"this_property": ["r²SCAN single point, 2 runs (38 atoms): 6 s (24 k-points) and 15 s (120 k-points) on 16 vCPUs (AMD EPYC).", "r²SCAN single point with band energies, 3 runs (38 atoms, 24 k-points): from 8 s (bands at 15 k-points) to 12 s (bands at 105 k-points) on 16 vCPUs (AMD EPYC), summing to 31 s.", "r²SCAN+SOC single point with band energies (38 atoms, 24 k-points, with a search for the band edges over many further k-points): 22 s on 16 vCPUs (AMD EPYC).", "Together these used 20 vCPU-minutes."]}}